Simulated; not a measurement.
{"formula": "CaCuMg30O32", "space_group": "P4/mmm", "property": "magnetic ground state among collinear orders", "method": {"name": "r²SCAN", "program": "dft", "known_error": "On insulators without a U in our tests, it told rightly whether a magnet has a net moment or is an antiferromagnet in 124 of 135, missed measured ordered moments by 0.4 μB on average, and gave an order to 9 of 22 that really have none. Its competing phases and elements may have used any of our builds. Put on one zero, their energies agreed within 0.13 meV per atom in nine of ten, but about one magnetic run in fifty ended in another state."}, "notes": ["The moments are spins alone, and a site's is that within a sphere whose radius is about 0.4 of its atom's shortest bond.", "A label such as O1 counts that element's sites, in the structure's order."], "caution": "Some of these results are doubtful; see the notes after them.", "values": {"magnetic_order": "antiferromagnetic", "kind_of_order_is_decided_in_this_method": true, "net_moment_μB_per_formula_unit": 0.0, "site_moments_μB": {"Cu": [0.68, -0.68], "O1": [0.08, -0.08], "O5": [0.03, -0.03]}, "list_of_orders": [{"order": "the ground state's order (spins opposed in all of the Cu–Cu pairs at 8.41 Å and none at 8.48 Å)", "energy_meV_per_magnetic_atom": -2.4}, {"order": "spins opposed in all of the Cu–Cu pairs at 8.41 Å and half at 8.48 Å", "energy_meV_per_magnetic_atom": -2.4}, {"order": "spins opposed in all of the Cu–Cu pairs at 8.41 Å and all at 8.48 Å", "energy_meV_per_magnetic_atom": -2.4}, {"order": "parallel spins", "energy_meV_per_magnetic_atom": 0}]}, "structure": {"cell": {"a": 8.48, "c": 8.411}, "sites": [["Ca", "1a", 0, 0, 0], ["Cu", "1b", 0, 0, 0.5], ["Mg", "1c", 0.5, 0.5, 0], ["Mg", "1d", 0.5, 0.5, 0.5], ["Mg", "2e", 0, 0.5, 0.5], ["Mg", "2f", 0, 0.5, 0], ["Mg", "4j", 0.253, 0.253, 0], ["Mg", "4k", 0.2497, 0.2497, 0.5], ["Mg", "8s", 0.2543, 0, 0.2543], ["Mg", "8t", 0.2504, 0.5, 0.2506], ["O", "2g", 0, 0, 0.2674], ["O", "2h", 0.5, 0.5, 0.2502], ["O", "4i", 0, 0.5, 0.2509], ["O", "4l", 0.2616, 0, 0], ["O", "4m", 0.2588, 0, 0.5], ["O", "4n", 0.2521, 0.5, 0], ["O", "4o", 0.2513, 0.5, 0.5], ["O", "8r", 0.2495, 0.2495, 0.25]], "relaxed_in": "r²SCAN", "starting_structure": "a calculated one from the Materials Project"}, "ground_state": {"method": "r²SCAN", "program": "dft", "energy_above_hull_meV_per_atom": 23}, "notes_on_the_results": {"notes": ["By their coarse meshes of k-points, the list's energies can be several meV off.", "Spins are opposed in all of the Cu–Cu pairs at 8.41 Å and in none at 8.48 Å. The spins form alternating (001) layers, 8.4 Å apart. With its spins parallel, the net moment is 1.00 μB per formula unit, which counts the spin outside the spheres too.", "This is the lowest state found from seven collinear starts. The list's distances and energies, per Cu, are from rougher runs with fewer k-points, on the structure relaxed from parallel spins. With the full k-points, and relaxed only where that promised a gain, this state lies 2.4 meV per Cu below parallel spins. Relaxing this order promised next to no gain, so its structure is the one to which the parallel start relaxed. The list leaves out further states, from 0.0 up.", "Without a U, the gap in r²SCAN of a compound with moments on an open d shell can be several times too narrow."]}}